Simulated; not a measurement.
{"formula": "HoZn2", "space_group": "Imma", "property": "surface energy and work function", "of": {"face": "(1 0 1)", "terminations": ["Ho, with Ho at 0.21 Å beneath it as cut", "2 Zn, with 2 Zn at 1.26 Å beneath it as cut"]}, "method": {"name": "r²SCAN on a slab", "program": "our DFT code", "known_error": "In our r²SCAN tests, work functions were 0.2 eV too low on average and up to 0.7 (37 faces of 16 crystals), and five elements' mean surface energies within 21% of measurement; compounds' are untested."}, "notes": ["The surface stress is rough: in our test on one face of a metal, it went from 0.8 to 1.9 N/m with the mesh and the thickness.", "The cut breaks 39.4 Ho–Zn (3.01 to 3.18 Å) and 6.6 Zn–Zn (2.54 Å) bonds per nm², for the two new faces together.", "The slab's two sides differ, so its energy and stress are their means, and any pair of numbers is in the order of the terminations.", "The slab is bare and stoichiometric. A learned potential (PET-OMat) chose its cut and starting positions, from which r²SCAN relaxed it, with its middle held. A reconstruction may have been missed, and no other thickness was tried.", "The remaining notes are on the crystal's structure and ground state.", "Ho is calculated as trivalent, with its 4f electrons held in the core, so their moment and levels are left out. Its PAW file is pslibrary's, regenerated with an added f projector that was set by agreement with VASP."], "caution": "The crystal's structure or ground state is in some doubt; see the notes after the results.", "values": {"mean_surface_energy_J_per_m2": 1.51, "work_function_eV": [2.93, 3.75], "mean_tensile_surface_stress_averaged_over_directions_N_per_m": 0.2, "outer_atoms_move_out_from_slab_middle_A": [{"Ho": -0.21}, {"Zn": -0.23}]}, "structure": {"cell": {"a": 4.405, "b": 7.006, "c": 7.492}, "sites": [["Ho", "4e", 0, 0.25, 0.0281], ["Zn", "8h", 0, 0.0424, 0.666]], "relaxed_in": "r²SCAN", "starting_structure": "a measured one from the Crystallography Open Database", "slab": {"atoms": 24, "thickness_A": 15.2, "surface_cell": {"a": 5.58, "b": 5.58, "gamma": 102.3}}}, "ground_state": {"method": "r²SCAN", "program": "our DFT code", "energy_above_hull_meV_per_atom": 0, "magnetic_order_without_4f_moments": "none"}, "notes_on_the_results": {"notes": ["Another cut of this face gives 1.56 J/m².", "The remaining notes are on the crystal's structure and ground state.", "Only estimates put some other structures of this formula higher, so one may still be lower. They rest partly on a stored DFT result in VASP's r²SCAN, shifted by a fit to the scale of our DFT code's r²SCAN, and partly on structures that a learned potential relaxed, and DFT didn't."]}, "run_times": {"this_property": ["The learned potential PET-OMat, first guess at the structure, which DFT may not use (6 atoms): 8 s on 4 vCPUs (AMD EPYC).", "The learned potential PET-OMat, screening and relaxations of candidate slabs, 3 runs (at most 112 atoms): from 40 s (1 face) to 2.4 min (12 faces) on 16 vCPUs (AMD EPYC), summing to 3.8 min.", "Our DFT code, r²SCAN relaxation in a fixed cell, 4 runs (cell with vacuum): from 25 s (18 atoms, 81 k-points, 4 steps) to 42 s (24 atoms, 49 k-points, 5 steps) on 16 vCPUs (AMD EPYC), summing to 2.1 min.", "Our DFT code, r²SCAN single point, 7 runs: from 12 s (6 atoms, 13×13×13 k-mesh) to 46 s (24 atoms, 100 k-points, cell with vacuum) on 16 vCPUs (AMD EPYC), summing to 3.7 min.", "Together these used 2.6 vCPU-hours.", "These runs were for 4 cuts of its faces together."]}}